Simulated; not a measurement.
{"formula": "Ru2TiIn", "space_group": "P4/mmm", "property": "Bader charges", "method": {"name": "r²SCAN, with Bader's analysis of the density", "program": "our DFT code", "known_error": "In our tests on over 100 crystals, our DFT code's and VASP's mean charges of an element differed by 0.01 e in the median, and by about 0.3 e at most, in perchlorates, where our DFT code's match a calculation with all the electrons."}, "notes": ["A Bader charge is not an oxidation state: in a salt it's usually smaller, and in an alloy it also counts how the atoms share the space.", "Our own script averages the atoms' charges, and gives any maximum of the density on a bond between two like atoms of a non-metal or metalloid to those atoms.", "Electrons between the atoms, as in an electride, count as an atom's unless the density has a maximum there."], "structure": {"cell": {"a": 3.111, "c": 6.375}, "sites": [["Ru", "2g", 0, 0, 0.2311], ["Ti", "1c", 0.5, 0.5, 0], ["In", "1d", 0.5, 0.5, 0.5]], "relaxed_in": "r²SCAN", "starting_structure": "a calculated one from the Alexandria database"}, "values": {"mean_charges_e": {"Ru": -0.97, "Ti": 1.48, "In": 0.46}, "mean_basin_volumes_Å3": {"Ru": 18.7, "Ti": 9.1, "In": 15.3}}, "ground_state": {"method": "r²SCAN", "program": "our DFT code", "energy_above_hull_meV_per_atom": 41, "magnetic_order": "none"}, "run_times": {"this_property": ["Our DFT code, r²SCAN single point with Bader charges (4 atoms, 3,388 k-points): 18 s on 4 vCPUs (Intel Xeon)."]}}